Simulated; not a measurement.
{"formula": "La6RhSb2", "space_group": "P-62m", "property": "Bader charges", "method": {"name": "r²SCAN+rVV10, with Bader's analysis of the density", "program": "our DFT code", "known_error": "In our tests on over 100 crystals, our DFT code's and VASP's mean charges of an element differed by 0.01 e in the median, and by about 0.3 e at most, in perchlorates, where our DFT code's match a calculation with all the electrons."}, "notes": ["Sites are numbered by element in the order of the structure's list, and are given only where an element's atoms differ by 0.05 e or more.", "A range is over the atoms of one site, which the magnetic order or its distortion makes unlike.", "A Bader charge is not an oxidation state: in a salt it's usually smaller, and in an alloy it also counts how the atoms share the space.", "Our own script averages the atoms' charges, and gives any maximum of the density on a bond between two like atoms of a non-metal or metalloid to those atoms.", "Electrons between the atoms, as in an electride, count as an atom's unless the density has a maximum there.", "The values leave out spin–orbit coupling.", "The remaining notes are on the crystal's structure and ground state.", "r²SCAN+rVV10 can give a metal moments that are too large, or that the real one lacks, and can choose the wrong order."], "caution": "The crystal's structure or ground state is in some doubt; see the notes after the results.", "values": {"mean_charges_e": {"La": 0.93, "Rh": -2.02, "Sb": -1.78}, "charges_of_unlike_sites_e": {"La1": {"from": 0.96, "to": 1.03}, "La2": 0.86}, "mean_basin_volumes_Å3": {"La": 27.9, "Rh": 31.1, "Sb": 39.8}}, "structure": {"cell": {"a": 8.734, "c": 4.211}, "sites": [["La", "3f", 0.4131, 0, 0], ["La", "3g", 0.7613, 0, 0.5], ["Rh", "1a", 0, 0, 0], ["Sb", "2d", "1/3", "2/3", 0.5]], "relaxed_in": "r²SCAN+rVV10", "starting_structure": "a calculated one from the Alexandria database"}, "ground_state": {"method": "r²SCAN+rVV10", "program": "our DFT code", "energy_above_hull_meV_per_atom": 42, "magnetic_order": "ferromagnetic", "kind_of_order_is_decided_in_this_method": false}, "notes_on_the_results": {"notes": ["The remaining notes are on the crystal's structure and ground state.", "The magnetic order is undecided, since the runs disagree on how the lowest states rank.", "In its magnetic order, a distortion strains the crystal by up to 0.5% and shifts atoms by up to 0.06 Å, which is averaged out in the structure that is given."]}, "run_times": {"this_property": ["Our DFT code, r²SCAN+rVV10 single point with Bader charges (9 atoms, 360 k-points, spin-polarised): 1.9 min on 16 vCPUs (AMD EPYC)."]}}